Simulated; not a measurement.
{"formula": "Sr19Ca", "space_group": "P4/mmm", "property": "magnetic moments under pressure", "method": {"name": "r²SCAN, from cells of slightly less and more volume with the shape and atoms relaxed, at 0 K", "program": "dft", "known_error": "In our tests of r²SCAN on three strongly magnetic metals, the net moment's fall with pressure was within 12% of the measured one in two of them, but three times too small in YFe₂, and in 29 crystals whose d ln m/d ln V was 1 or more, another meta-GGA found no magnetic order in half, and typically differed by a factor of two in the rest."}, "caution": "Some of these results are doubtful; see the notes after them.", "values": {"log_moment_slope_with_log_volume": null, "hydrostatic_bulk_modulus_GPa": 12.4}, "structure": {"cell": {"a": 6.093, "c": 30.387}, "sites": [["Sr", "1a", 0, 0, 0], ["Sr", "2e", 0, 0.5, 0.5], ["Sr", "2g", 0, 0, 0.1961], ["Sr", "2g", 0, 0, 0.3987], ["Sr", "2h", 0.5, 0.5, 0.1963], ["Sr", "2h", 0.5, 0.5, 0.3986], ["Sr", "4i", 0, 0.5, 0.0954], ["Sr", "4i", 0, 0.5, 0.2974], ["Ca", "1c", 0.5, 0.5, 0]], "relaxed_in": "r²SCAN", "starting_structure": "a guess, made by putting other elements into another crystal's structure, and relaxing or resizing it with learned potentials"}, "ground_state": {"method": "r²SCAN", "program": "dft", "energy_above_hull_meV_per_atom": 5, "magnetic_order": "ferromagnetic"}, "notes_on_the_results": {"notes": ["With 2% less and more volume (steps of 0.02 in ln V), and the shape and atoms relaxed, in the same magnetic order, the pressure changes by +0.25 and −0.24 GPa, which is a bulk modulus of 12.4 GPa. Each 1% of volume changes a by 0.34% and c by 0.32%.", "The integral of the spin density's size, which is 0.28 μB per atom, changes by −2.07% when squeezed and by +0.45% when stretched. Those make no single slope, as where the spin state changes. The squeezed side alone gives a d ln m/d ln V of 1.03 and the stretched side 0.22, and neither counts as a result.", "Its elastic constants didn't settle whether the structure is mechanically stable, and these results are for it with its symmetry kept.", "The remaining notes are on the crystal's structure and ground state.", "DFT often gives a metal weak moments that the real one lacks, so this one's may not be real."]}, "run_times": {"this_property": ["r²SCAN relaxation in a fixed cell, 5 runs (20 atoms, 98 k-points, spin-polarised): from 86 s (1 step) to 3.5 min (3 steps) on 16 vCPUs (AMD EPYC), summing to 12 min."]}}